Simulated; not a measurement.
{"formula": "VNi5Ir6", "space_group": "Immm", "property": "magnetic ground state among collinear orders", "method": {"name": "r²SCAN", "program": "dft", "known_error": "On metals of V to Ni other than oxides and halides in our tests, it told rightly whether a magnet has a net moment or is an antiferromagnet in 82 of 96, made strong magnets' net moments 14% too large on average, and gave moments to 13 of 22 that have no magnetic order. Its competing phases and elements may have used any of our builds. Put on one zero, their energies agreed within 0.13 meV per atom in nine of ten, but about one magnetic run in fifty ended in another state."}, "notes": ["The moments are spins alone, and a site's is that within a sphere whose radius is about 0.4 of its atom's shortest bond.", "A label such as Ni1 counts that element's sites, in the structure's order.", "The values with spin–orbit coupling rest on a further run, with no atom moved and the spins started along c. All the others leave it out.", "Moments that are too large can reverse the polarisation's sign, as they do in iron.", "In our tests r²SCAN made most magnetic metals' net moments too large, a few by over half. A weak moment can be several times too large, and even a large one may not be real."], "caution": "Some of these results are doubtful; see the notes after them.", "values": {"magnetic_order": "ferrimagnetic", "kind_of_order_is_decided_in_this_method": true, "net_moment_μB_per_formula_unit": 1.53, "magnetisation_T": 0.12, "site_moments_μB": {"V": -0.05, "Ni1": 0.69, "Ni2": -0.29, "Ni3": 0.43, "Ir1": 0.14, "Ir2": 0.09}, "spin_polarisation_at_fermi_level_percent": -12, "with_spin_orbit": {"sizes_of_spin_moments_μB": {"Ni": {"from": 0.2, "to": 0.55}}, "net_spin_moment_μB_per_formula_unit": 1.15}, "without_it_on_the_same_k_points": {"sizes_of_spin_moments_μB": {"Ni": {"from": 0.31, "to": 0.71}}, "net_spin_moment_μB_per_formula_unit": 1.57}, "list_of_orders": [{"order": "the ground state's order (spins opposed in all of the Ni1–Ni2 pairs at 2.66 Å, none of the Ni2–Ni2 pairs at 4.45 Å and none of the Ni1–Ni1 pairs at 6.94 Å)", "energy_meV_per_magnetic_atom": 0}, {"order": "spins opposed in half of the Ni1–Ni2 pairs at 2.66 Å, half of the Ni2–Ni2 pairs at 4.45 Å and half of the Ni1–Ni1 pairs at 6.94 Å (0.2 to 0.5 μB on Ni)", "energy_meV_per_magnetic_atom": 5.5}, {"order": "spins opposed in none of the Ni1–Ni2 pairs at 2.66 Å, all of the Ni2–Ni2 pairs at 4.45 Å and all of the Ni1–Ni1 pairs at 6.94 Å (0.2 to 0.5 μB on only 3/5 of the Ni)", "energy_meV_per_magnetic_atom": 5.9}]}, "structure": {"cell": {"a": 3.778, "b": 7.08, "c": 11.322}, "sites": [["V", "2a", 0, 0, 0], ["Ni", "2d", 0.5, 0, 0.5], ["Ni", "4i", 0, 0, 0.3345], ["Ni", "4j", 0.5, 0, 0.1615], ["Ir", "4h", 0, 0.2487, 0.5], ["Ir", "8l", 0, 0.2492, 0.1675]], "relaxed_in": "r²SCAN", "starting_structure": "a calculated one from the Alexandria database"}, "ground_state": {"method": "r²SCAN", "program": "dft", "energy_above_hull_meV_per_atom": 83}, "notes_on_the_results": {"notes": ["By their coarse meshes of k-points, the list's energies can be several meV off.", "The polarisation is averaged over about 0.1 eV, and is negative since it favours the minority spin.", "DFT often gives a metal weak moments that the real one lacks, so this one's may not be real.", "This is the lowest state found from 26 collinear starts. The list's distances and energies, per magnetic atom, are from rougher runs with fewer k-points, on the structure relaxed from parallel spins. Some spins of a parallel start turned over by themselves, so there is no relaxed parallel state to compare with. The list leaves out further states, from +7.8 up. The atoms that count as magnetic here are 3/5 of the Ni."]}}